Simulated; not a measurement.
{"formula": "La3Ni4Zn2", "space_group": "C2/m", "property": "plasma frequency and Fermi velocity", "method": {"name": "r²SCAN", "program": "The DFT code and BoltzTraP2 26.3.1", "known_error": "In our tests on 28 metals, its plasma frequencies missed the measured ones by 13% in the median and were mostly too high, most of all in the magnets Fe and FeSn, at 1.7 and 2.6 times the measured."}, "notes": ["BoltzTraP2 interpolated the bands from 2620 irreducible k-points. The sums over the Fermi surface are at 300 K, without spin–orbit coupling. The plasma frequency is Drude's, unscreened. All electrons are taken to have one mean free path λ, which isn't calculated. Correlations that make electrons heavier are left out."], "values": {"plasma_frequency_eV": 2.71, "rms_fermi_velocity_1e5_m_per_s": 3.01, "resistivity_times_mean_free_path_1e-16_ohm_m2": 21.8, "lowest_plasma_frequency_eV": 2.3, "highest_plasma_frequency_eV": 3.18, "resistivity_times_mean_free_path_along_best_axis_1e-16_ohm_m2": 16.9, "resistivity_times_mean_free_path_along_worst_axis_1e-16_ohm_m2": 27.1}, "structure": {"cell": {"a": 9.894, "b": 4.239, "c": 8.382, "beta": 98.22}, "sites": [["La", "2a", 0, 0, 0], ["La", "4i", 0.3756, 0, 0.6214], ["Ni", "4i", 0.0864, 0, 0.6402], ["Ni", "4i", 0.2582, 0, 0.9133], ["Zn", "4i", 0.3204, 0, 0.2119]], "relaxed_in": "r²SCAN", "starting_structure": "a calculated one from the Open Quantum Materials Database"}, "ground_state": {"method": "r²SCAN", "program": "dft", "energy_above_hull_meV_per_atom": 0, "magnetic_order": "none"}, "notes_on_the_results": {"notes": ["The plasma frequency is 3.18 eV along b, 2.56 at 9° from [10−1] and 2.30 along [101], with a root mean square of 2.71. On their own k-mesh, these sums have 0.60 states per eV and atom at the Fermi level.", "The resistivity times λ is 16.9 × 10⁻¹⁶ Ω m² along b, 24.0 at 19° from c and 27.1 at 19° from the normal to the bc plane, with a harmonic mean of 21.8."]}, "run_times": {"this_property": ["r²SCAN single point with band energies, 8 runs (9 atoms, 288 k-points): from 14 s (bands at 128 k-points) to 34 s (bands at 1,310 k-points) on 16 vCPUs (AMD EPYC), summing to 3.2 min.", "BoltzTraP2, band interpolation and Boltzmann transport, 4 runs (9 atoms, 7 bands): from 4 s (128 irreducible k-points) to 51 s (2,620 irreducible k-points) on 4 vCPUs (AMD EPYC), summing to 67 s.", "Together these used 55 vCPU-minutes."]}}